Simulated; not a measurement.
{"formula": "CdS", "space_group": "Pm-3n", "property": "refractive index and optical absorption", "method": {"name": "r²SCAN+rVV10 by independent particles, moved to HSE06's gap, without excitons, local fields, phonons or spin–orbit coupling", "program": "dft", "known_error": "In our tests on 54 crystals with direct gaps over 1.2 eV, it missed the refractive index measured below the gap by 3% on average, while Abbe numbers were about a quarter too high, and absorption near the edge was often only half the measured."}, "notes": ["The onsets share the error of HSE06's gap. In our tests on 150 semiconductors to which it gave 1 to 4 eV, HSE06 missed the measured gap by 0.3 eV on average, and was up to about 1 eV too narrow in ionic ones.", "The remaining notes are on the crystal's structure and ground state.", "The gap in r²SCAN+rVV10 is typically 20 to 30% too narrow, by our tests."], "caution": "Some of these results are doubtful; see the notes after them.", "structure": {"cell": {"a": 7.201}, "sites": [["Cd", "6c", 0.25, 0, 0.5], ["S", "6d", 0.25, 0.5, 0]], "relaxed_in": "r²SCAN+rVV10", "starting_structure": "a calculated one from the Alexandria database"}, "values": {"refractive_index_at_long_wavelengths": 2.1, "electronic_permittivity": 4.4, "refractive_index_at_589_nm": 2.26, "abbe_number": null, "onset_of_direct_absorption_at_1_per_μm_eV": 2.34, "onset_above_band_gap_eV": 0.02, "onset_of_direct_absorption_at_10_per_μm_eV": 3.59, "direct_absorption_at_589_nm_per_μm": 0, "efficiency_of_an_ideal_solar_cell_0.5_μm_thick_by_direct_absorption_percent": 15.2}, "measured": ["Measured on CdS (wurtzite, P63mc): electronic permittivity 5.2 (298 K).", "Measured on CdS (wurtzite, P63mc): electronic permittivity 5.2 (averaged).", "Measured on CdS (hexagonal, P63mc): electronic permittivity 5.3 (298 K).", "Measured on CdS (P63mc): refractive index 2.48 (at 630 nm).", "Measured on CdS (greenockite, P63mc): refractive index 2.5.", "Measured on CdS (wurtzite, P63mc): refractive index 2.529."], "ground_state": {"method": "r²SCAN+rVV10", "program": "dft", "energy_above_hull_meV_per_atom": 138, "magnetic_order": "none"}, "notes_on_the_results": {"notes": ["Every transition is moved up by 0.64 eV, which makes the least direct gap 2.33 eV, as in HSE06. That is also its band gap.", "The transition across r²SCAN+rVV10's least direct gap, at Γ, is allowed: its Kane energy 2|p|²/m is 6.71 eV, as a mean over polarisations. That is summed over the 3 transitions within about 0.03 eV of the lowest.", "Up to 9 eV, the mean ε₂, smoothed by 0.1 eV, has peaks of 6.6 at 6.4 eV, 7.1 at 7.9 eV and 6.2 at 8.6 eV.", "The index rises by 0.1527 from 656 to 486 nm, for an Abbe number of 8.2, which doesn't count, since the crystal absorbs at or near those wavelengths.", "Sunlight (AM1.5G) offers 8.5 mA/cm² above the band gap of 2.33 eV, of which a film 500 nm thick on a mirror, with no reflection at its front, absorbs 8.2. With only the radiative loss of a perfect absorber with that gap, a film's efficiency would be 15.2%.", "The remaining notes are on the crystal's structure and ground state.", "The crystal lies 138 meV per atom above another structure of this formula, a measured one (COD 1011054) in space group P6_3mc."]}, "run_times": {"this_property": ["HSE06 single point (12 atoms, 32 k-points): 26 s on 16 vCPUs (Intel Xeon).", "r²SCAN+rVV10 single point with independent-particle optics (12 atoms, 54 k-points, 144 bands, k·p interpolation between the k-points): 65 s on 4 vCPUs (Intel Xeon).", "r²SCAN+rVV10 single point with independent-particle optics (12 atoms, 54 k-points, 1 k-point for the optics, 24 empty bands): 29 s on 4 vCPUs (Intel Xeon).", "Together these used 13 vCPU-minutes."]}}